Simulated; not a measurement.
{"formula": "PtGeSi", "space_group": "P2_1/c", "property": "plasma frequency and Fermi velocity", "method": {"name": "r²SCAN", "program": "The DFT code and BoltzTraP2 26.3.1", "known_error": "In our tests on 28 metals, its plasma frequencies missed the measured ones by 13% in the median and were mostly too high, most of all in the magnets Fe and FeSn, at 1.7 and 2.6 times the measured."}, "notes": ["BoltzTraP2 interpolated the bands from 2058 irreducible k-points. The sums over the Fermi surface are at 300 K, without spin–orbit coupling. The plasma frequency is Drude's, unscreened. All electrons are taken to have one mean free path λ, which isn't calculated. Correlations that make electrons heavier are left out."], "structure": {"cell": {"a": 6.161, "b": 6.051, "c": 6.183, "beta": 113.25}, "sites": [["Pt", "4e", 0.2196, 0.0078, 0.2034], ["Ge", "4e", 0.3523, 0.6176, 0.1342], ["Si", "4e", 0.1565, 0.1293, 0.8152]], "relaxed_in": "r²SCAN", "starting_structure": "a calculated one from the Alexandria database"}, "values": {"plasma_frequency_eV": 5.03, "rms_fermi_velocity_1e5_m_per_s": 6.83, "resistivity_times_mean_free_path_1e-16_ohm_m2": 14.3, "lowest_plasma_frequency_eV": 3.84, "highest_plasma_frequency_eV": 6.27, "resistivity_times_mean_free_path_along_best_axis_1e-16_ohm_m2": 10.0, "resistivity_times_mean_free_path_along_worst_axis_1e-16_ohm_m2": 20.6}, "ground_state": {"method": "r²SCAN", "program": "dft", "energy_above_hull_meV_per_atom": 92, "magnetic_order": "none"}, "notes_on_the_results": {"notes": ["The plasma frequency is 6.27 eV along b, 4.67 at 17° from c and 3.84 at 17° from the normal to the bc plane, with a root mean square of 5.03. On their own k-mesh, these sums have 0.37 states per eV and atom at the Fermi level.", "The resistivity times λ is 10.0 × 10⁻¹⁶ Ω m² along b, 16.3 at 17° from c and 20.6 at 17° from the normal to the bc plane, with a harmonic mean of 14.3."]}, "run_times": {"this_property": ["r²SCAN single point with band energies, 8 runs (12 atoms, 240 k-points): from 12 s (bands at 113 k-points) to 28 s (bands at 320 k-points) on 16 vCPUs, summing to 2.9 min.", "BoltzTraP2, band interpolation and Boltzmann transport, 4 runs (12 atoms, 6 bands): from 7 s (280 irreducible k-points) to 25 s (2,058 irreducible k-points) on 4 vCPUs (Intel Xeon), summing to 48 s.", "Together these used 50 vCPU-minutes."]}}